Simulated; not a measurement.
{"material": "amorphous Al₇₃Si₂₇ oxynitride with 43% N", "family": "amorphous high-κ oxides", "design": {"base": "Al", "second": "Si", "second_percent": 27, "third": null, "third_percent": 0, "fourth": null, "fourth_percent": 0, "nitrogen": 43}, "nominal_atomic_percent": {"Al": 31.12, "N": 24.67, "O": 32.7, "Si": 11.51}, "method": "The learned potential PET-MAD-S 1.6 cooled 6 melts of about 100 atoms (starting temperature 3500 to 4300 K) at 77 to 94 K/ps, with its pressure corrected to DFT's, to 45% of their starting temperature, and then to 300 K in a few ps. r²SCAN+rVV10 then relaxed each glass's atoms and volume at 0 K. Springs kept the hot anions from pairing. So fast a quench leaves more disorder than a real glass has, and the composition may really crystallise or unmix. VASP then calculated the cells in r²SCAN+rVV10 at one k-point, without spin. A cell counts as relaxed if no force is over 0.15 eV/Å. A learned potential proposes how the ions follow a strain or a field, and directions in which it slides are pinned. That can leave one cell's modulus a fifth too high. The moduli are Voigt's averages, an upper bound. Neighbours are counted within 1.32 times the cation's usual distance to its three nearest anions, and their means are over the cations. The mean bond length averages each kind of bond's median. The formation energy is from the elements' crystals and molecules, whose runs had their own cutoff and k-meshes, with no correction. The electrons' responses are plain r²SCAN's. The spectrum is of independent electrons on a finer mesh, with the empty bands raised by HSE06's shift. Tauc's line is fitted where α is 30,000 to 200,000 per cm, and no gap is given where it ends well below the cells' lowest transitions. The index is at 633 nm, from ε∞ in a finite field, with that spectrum's dispersion.", "check_against_measurements": {"summary": "Against measurements on dense films and bulk glasses of oxides and oxynitrides, this method's mean error, and its root-mean-square error in a change, were: density 1% low and 5% (45 cases); Young's modulus 18% low and 21% (29 cases); index 1% high and 3% (34 cases); dielectric constant κ 3% low and 37% (76 cases); Tauc gap 13% low and 23% (31 cases, and 1 with no value). Over amorphous materials of all sorts, they were 1% high and 2% for 50 bond lengths, and 1% high and 13% for 53 coordination numbers. No formation energy or thermal conductivity was compared.", "properties": {"density": {"bar": "met", "least_change_taken_as_resolved": "12%"}, "Young's modulus": {"bar": "missed, with an error in a change of 21% (23% among films), against a bar of 11% and 64% for predicting no change", "least_change_taken_as_resolved": "26%"}, "refractive index": {"bar": "missed, with an error in a change of 4.1% among films, against a bar of 3.5% and 19% for predicting no change", "least_change_taken_as_resolved": "7%"}, "dielectric constant κ": {"bar": "missed, with an error in a change of 37% (45% among films), against a bar of 15% and 90% for predicting no change", "least_change_taken_as_resolved": "57%"}, "Tauc gap": {"bar": "missed, with an error in a change of 23%, against a bar of 9% and 39% for predicting no change", "least_change_taken_as_resolved": "26%"}, "mean bond length": {"bar": "missed, with an error in a change of 2.7% among films, against a bar of 2% and 22% for predicting no change", "least_change_taken_as_resolved": "4%"}, "mean coordination number": {"bar": "missed, with an error in a change of 13% (15% among films), against a bar of 10% and 69% for predicting no change", "least_change_taken_as_resolved": "17%"}}}, "density_g_per_cm3": {"mean": 3.025, "standard_error": 0.03, "cells": 6}, "youngs_modulus_gpa": {"mean": 176.835, "standard_error": 5.862, "cells": 6}, "refractive_index": {"mean": 1.839, "standard_error": 0.006, "cells": 4}, "static_dielectric_constant": {"mean": 9.013, "standard_error": 0.406, "cells": 4}, "tauc_gap_ev": {"mean": 4.785, "standard_error": 0.124, "cells": 4}, "mean_coordination": {"mean": 4.222, "standard_error": 0.027, "cells": 6}, "mean_bond_length_angstrom": {"mean": 1.809, "standard_error": 0.004, "cells": 6}, "formation_energy_ev_per_atom": {"mean": -2.267, "standard_error": 0.008, "cells": 6}, "reuss_lower_bound_on_youngs_modulus_gpa": 161.046, "neighbours": {"Al": {"N": {"number": 1.989, "median_distance_angstrom": 1.882}, "O": {"number": 2.316, "median_distance_angstrom": 1.819}}, "N": {"Al": {"number": 2.497, "median_distance_angstrom": 1.882}, "Si": {"number": 1.087, "median_distance_angstrom": 1.73}}, "O": {"Al": {"number": 2.198, "median_distance_angstrom": 1.819}, "Si": {"number": 0.599, "median_distance_angstrom": 1.648}}, "Si": {"N": {"number": 2.314, "median_distance_angstrom": 1.73}, "O": {"number": 1.686, "median_distance_angstrom": 1.648}}}, "spectrum": {"note": "Near and below the gap it includes the defect states that so fast a quench leaves.", "photon_energy_ev": [3.8, 4.3, 4.8, 5.3, 5.8, 6.3, 6.8, 7.3, 7.8], "epsilon_2": [0.005, 0.019, 0.046, 0.159, 0.282, 0.52, 0.817, 1.269, 1.771]}, "notes_on_the_results": {"remarks": ["HSE06's highest filled and lowest empty levels at Γ, which may be a defect's, lie 4.21, 4.02, 3.83, 4.01 eV apart in the cells. It puts the six levels on each side of the gap 0.91 eV further apart, on average, than r²SCAN does.", "Tauc's line is fitted to the cells' mean r²SCAN spectrum of independent electrons, raised by that much, where α is 30,000 to 200,000 cm⁻¹. α first reaches 10,000 cm⁻¹ at 5.00 eV and 100,000 cm⁻¹ at 6.65 eV.", "The cells' own indices are 1.839, 1.855, 1.835, 1.827, and those cells' mean density is 3.063 g/cm³."]}, "run_times": ["melt and quench on the learned potential PET-MAD-S 1.6 (with VASP's single points, to correct its pressure), 6 runs (96 to 103 atoms): 4,685 to 7,914 s each on 4 vCPUs (AMD EPYC).", "r²SCAN+rVV10 relaxation in VASP, 6 runs (96 to 103 atoms): 225 to 632 s each on 16 vCPUs (AMD EPYC, Intel Xeon).", "r²SCAN response to a field in VASP, 4 runs (96 to 103 atoms): 634 to 928 s each on 16 vCPUs (AMD EPYC).", "r²SCAN+rVV10 force constants in VASP, 4 runs (96 to 103 atoms): 431 to 556 s each on 16 vCPUs (AMD EPYC, Intel Xeon).", "r²SCAN+rVV10 elastic constants in VASP, 6 runs (96 to 103 atoms): 706 to 841 s each on 16 vCPUs (AMD EPYC, Intel Xeon).", "HSE06 levels in VASP, 4 runs (96 to 103 atoms): 75 to 120 s each on 16 vCPUs (AMD EPYC).", "r²SCAN optical spectrum in VASP, 4 runs (96 to 103 atoms): 379 to 617 s each on 16 vCPUs (AMD EPYC, Intel Xeon)."]}